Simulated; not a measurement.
{"formula": "AgTaCl6", "space_group": "R-3", "property": "electric field gradients and quadrupole couplings", "method": {"name": "r²SCAN+rVV10", "program": "dft", "known_error": "In our tests on 74 crystals, 83 quadrupole couplings of various elements lay typically 10% from the measured ones, and within 25% four times in five, though small ones can be far off."}, "notes": ["The gradients are for atoms at rest. Vzz is the tensor's principal value of largest size. A coupling is the size of eQVzz/h, for the isotope's tabulated quadrupole moment Q (Stone, IAEA, INDC(NDS)-0833, 2021).", "Spin–orbit coupling is left out, which can move the gradients at and beside Ta. In our tests it moved some heavy elements' by next to nothing, and Bi's in Bi₂Se₃ by over half.", "The remaining notes are on the crystal's structure and ground state.", "r²SCAN+rVV10 puts Cu's and Ag's filled d levels too high, so such a compound's gap is typically 1 to 2 eV too narrow, and can close."], "structure": {"cell": {"a": 6.216, "c": 17.222}, "sites": [["Ag", "3a", 0, 0, 0], ["Ta", "3b", 0, 0, 0.5], ["Cl", "18f", 0.0199, 0.3202, 0.4214]], "relaxed_in": "r²SCAN+rVV10", "starting_structure": "a calculated one from the Alexandria database"}, "values": {"sites": {"Ag": {"Vzz_1e21_V_per_m2": -0.28, "asymmetry": 0.0}, "Ta": {"Vzz_1e21_V_per_m2": 0.6, "asymmetry": 0.0, "isotope": "181Ta", "quadrupole_coupling_size_MHz": 46.4, "highest_NQR_line_MHz": 9.93}, "Cl": {"Vzz_1e21_V_per_m2": 9.6, "asymmetry": 0.33, "Vzz_axis": "at 14° to its shortest bond (to Ta)", "isotope": "35Cl", "quadrupole_coupling_size_MHz": 19.0, "highest_NQR_line_MHz": 9.65}}}, "ground_state": {"method": "r²SCAN+rVV10", "program": "dft", "energy_above_hull_meV_per_atom": 0, "magnetic_order": "none"}, "notes_on_the_results": {"notes": ["By Löwdin's projections, Cl's p orbital along the axis of Vzz holds 1.69 electrons, and the two across it 1.84 each on average. These counts move charge from anions to cations, so they compare only between sites with like neighbours, and to about 0.03 electron. In our tests an imbalance of under 0.2 electron followed the gradient poorly."]}, "run_times": {"this_property": ["r²SCAN+rVV10 single point with electric field gradients (8 atoms, 6×6×6 k-mesh): 19 s on 4 vCPUs (Intel Xeon).", "r²SCAN+rVV10 single point (8 atoms, 6×6×6 k-mesh): 25 s on 4 vCPUs (Intel Xeon).", "Together these used 2.9 vCPU-minutes."]}}